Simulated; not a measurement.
{"formula": "Li2SrCoO4", "space_group": "I-42m", "property": "relaxed structure and formation energy", "method": {"name": "r²SCAN+U (U = 2.3 eV on Co)", "program": "dft", "known_error": "On oxides and halides with a U in our tests, it missed measured formation enthalpies by 0.03 eV per atom and volumes by 1% on average. Its competing phases and elements may have used any of our builds. Put on one zero, their energies agreed within 0.13 meV per atom in nine of ten, but about one magnetic run in fifty ended in another state."}, "notes": ["A learned potential took the relaxation's first steps, and DFT finished it. No distortion of lower symmetry was looked for, except any that an order of spins or orbitals brings, so the crystal may be unstable against one.", "The hull is built from a list of measured and predicted phases of these elements, in the same method. Most of those were relaxed by a learned potential and then loosely by DFT, which in a few left the potential's cell as it was.", "The energies of the metals with a U, and of O₂, F₂ and Cl₂, each have a shift that is fitted to measured formation enthalpies.", "The formation energy is relative to bcc Li, fcc Sr (ferromagnetic in r²SCAN, unlike the real metal; the moments lower that metal by about 8 meV per Sr atom), Co's fitted energy and O₂'s fitted energy.", "Our list of phases has no other structure of this formula, so none was compared.", "In our tests on oxides, the gap in r²SCAN with a U missed measured ones by 0.5 eV on average, and was about as often too wide as too narrow.", "r²SCAN+U can choose the wrong magnetic order, or give one to a crystal that really has none."], "values": {"formation_energy_eV_per_atom": -1.985, "energy_above_hull_meV_per_atom": 38, "band_gap_eV": 1.76, "gap_is_direct": false, "least_direct_gap_eV": 1.88, "density_g_per_cm3": 3.97, "volume_Å3_per_atom": 11.75, "magnetic_order": "ferromagnetic", "kind_of_order_is_decided_in_this_method": true, "net_moment_μB_per_formula_unit": 5.0, "dimensions_of_bonding": 3, "is_polar": false, "nearest_neighbours_Å": {"Co–O": 1.8, "Li–O": 2.01, "Sr–O": 2.5}, "neighbours": {"Li": "4 O at 2.01 Å [LiO₄, with angles of 96 and 143°]", "Sr": "8 O (4 at 2.50 and 4 at 2.74 Å) [SrO₈ triangular dodecahedron]", "Co": "4 O at 1.80 Å [CoO₄ tetrahedron]", "O": "1 Co at 1.80 Å, 2 Li at 2.01 Å and 2 Sr at 2.50 and 2.74 Å"}, "shortest_distances_of_other_pairs_Å": {"Li–Sr": 3.13, "Li–Co": 3.13, "Li–Li": 3.36, "Sr–Co": 3.36}, "lowest_mixture_of_other_formulas": [{"formula": "Li2CoO3", "space_group": "C2/m", "share_of_atoms": 0.75, "formation_energy_eV_per_atom": -1.682, "structure_is_from": "the Materials Project"}, {"formula": "SrO", "space_group": "Fm-3m", "share_of_atoms": 0.25, "formation_energy_eV_per_atom": -3.05, "structure_is_from": "the Materials Project"}], "energy_above_that_mixture_meV_per_atom": 38}, "structure": {"cell": {"a": 5.287, "c": 6.725}, "sites": [["Li", "4d", 0, 0.5, 0.25], ["Sr", "2a", 0, 0, 0], ["Co", "2b", 0, 0, 0.5], ["O", "8i", 0.1958, 0.1958, 0.3442]], "relaxed_in": "r²SCAN+U (U = 2.3 eV on Co)", "before_relaxation": {"source": "a calculated one from the Alexandria database", "space_group": "I-42m", "cell": {"a": 5.334, "c": 6.837}, "sites": [["Li", "4d", 0, 0.5, 0.25], ["Sr", "2a", 0, 0, 0], ["Co", "2b", 0, 0, 0.5], ["O", "8i", 0.1957, 0.1957, 0.3467]]}}, "notes_on_the_results": {"notes": ["Through its 4 O, Li shares edges with 4 Sr, and corners with 4 Li (Li–O–Li 136°) and 4 Co. Through its 8 O, Sr shares edges with 8 Li and 2 Co, and corners with 8 Sr and 4 Co. Through its 4 O, Co shares edges with 2 Sr, and corners with 8 Li and 4 Sr.", "The relaxed crystal is itself among the listed phases, one from Alexandria.", "Occupations of the d shells' natural orbitals, out of 1 for each spin, with U = 2.3 eV on Co: Co, majority 1.00 × 2, 0.99 × 3 and minority 0.45, 0.44 × 2, 0.30, 0.26.", "The band gap runs from the top of the valence bands at Γ in the majority spin to the bottom of the conduction bands at the zone-boundary point k = (0, 0, 1) in the other. The least direct gap within one spin lies at the zone-boundary point k = (0, 0, 1). Here k is in the reciprocal axes of the conventional cell."]}, "run_times": {"relaxation_and_ground_state": ["The learned potential PET-OMat, first guess at the structure, which DFT may not use (8 atoms): 10 s on 4 vCPUs (Intel Xeon).", "r²SCAN+U single point, 13 runs (spin-polarised): from 8 s (8 atoms, 5×5×5 k-mesh, light settings) to 31 s (32 atoms, 32 k-points, light settings) on 4 vCPUs (Intel Xeon), summing to 3.4 min.", "r²SCAN+U single point, 2 runs (spin-polarised): 10 s (16 atoms, 256 k-points) and 27 s (32 atoms, 128 k-points) on 16 vCPUs.", "r²SCAN+U relaxation (8 atoms, 5×5×5 k-mesh, spin-polarised, 5 steps): 15 s on 4 vCPUs (Intel Xeon).", "r²SCAN+U single point (8 atoms, 5×5×5 k-mesh, light settings): 6 s on 4 vCPUs (Intel Xeon).", "r²SCAN+U single point with band energies, 2 runs (8 atoms, 8×8×8 k-mesh, spin-polarised): 16 s (bands at 6 k-points) and 28 s (bands at 59 k-points) on 4 vCPUs (Intel Xeon).", "Together these used 28 vCPU-minutes."]}}